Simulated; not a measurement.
{"formula": "BaTeSe2", "space_group": "C222", "property": "Bader charges", "method": {"name": "r²SCAN+rVV10, with Bader's analysis of the density", "program": "our DFT code", "known_error": "In our tests on over 100 crystals, our DFT code's and VASP's mean charges of an element differed by 0.01 e in the median, and by about 0.3 e at most, in perchlorates, where our DFT code's match a calculation with all the electrons."}, "notes": ["A Bader charge is not an oxidation state: in a salt it's usually smaller, and in an alloy it also counts how the atoms share the space.", "Our own script averages the atoms' charges, and gives any maximum of the density on a bond between two like atoms of a non-metal or metalloid to those atoms.", "Electrons between the atoms, as in an electride, count as an atom's unless the density has a maximum there.", "The values leave out spin–orbit coupling."], "caution": "The crystal's structure or ground state is in some doubt; see the notes after the results.", "values": {"mean_charges_e": {"Ba": 1.45, "Te": 0.01, "Se": -0.73}, "mean_basin_volumes_Å3": {"Ba": 27.8, "Te": 39.0, "Se": 34.8}}, "structure": {"cell": {"a": 6.248, "b": 14.605, "c": 6.225}, "sites": [["Ba", "4k", 0.25, 0.25, 0.2476], ["Te", "4i", 0, 0, 0.2218], ["Se", "8l", 0.2449, 0.1615, 0.746]], "relaxed_in": "r²SCAN+rVV10", "starting_structure": "a calculated one from the Alexandria database"}, "ground_state": {"method": "r²SCAN+rVV10", "program": "our DFT code", "energy_above_hull_meV_per_atom": 117, "magnetic_order": "none"}, "notes_on_the_results": {"notes": ["The basins leave out 4% of the cell, where the density is under 0.001 electrons per bohr³.", "The remaining notes are on the crystal's structure and ground state.", "The crystal's relaxation began in space group C2 with 8 atoms in the primitive cell, and ended within 0.03 Å of the higher symmetry of space group C222.", "Another structure of this formula, one from Alexandria in space group Pm, lies 97 meV per atom below the crystal."]}, "run_times": {"this_property": ["Our DFT code, r²SCAN+rVV10 single point with Bader charges (8 atoms, 320 k-points): 20 s on 16 vCPUs (AMD EPYC)."]}}